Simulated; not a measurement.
{"series": "Capture at the levels of Ca_Al–Mg_Al in wurtzite AlN", "what_changes": "the charge", "about": "These values are gathered from the members' own records, and the series may have further members that aren't given here. A pair of members is compared in the methods that have both. The methods disagree on it if two put it in opposite orders, each by more than any stated margin, and it's otherwise too close to tell if one is within that margin. Signs are counted likewise. A percentage is null where the mean size is within the margin. Agreement between methods doesn't show that they're right.", "quantities": [{"quantity": "the level above the valence band, in eV", "methods_and_checks": ["DFT, in supercells of 120 to 224 sites, with the screened hybrid HSE06, r²SCAN with 1/ε∞ of exact exchange (DD-r²SCAN), the middle-range hybrid HISS and plain r²SCAN. Each has its own band edges and its own curves, along the line between the two charges' minima. A small v is a vacancy. HSE06's levels passed their lab check, missing 55 measured ones, mostly in Si, Ge and GaN, by 0.13 eV on average (10% of the gap), while HISS's and r²SCAN's failed it. HSE06's differences within a host missed by 0.14 eV, nearly their own mean size, its only three in oxides were about 0.4 eV too shallow, and no gate oxide or silicon nitride was checked."], "members": [{"member": "(+1/0)", "note": "Its own record has further notes. It's outside the gap in r²SCAN.", "HSE06": 0.38, "DD-r²SCAN": 0.91, "HISS": 0.81, "r²SCAN": -0.06}, {"member": "(0/-1)", "note": "Its own record has further notes.", "HSE06": 0.89, "DD-r²SCAN": 1.43, "HISS": 1.34, "r²SCAN": 0.46}, {"member": "(-1/-2)", "note": "Its own record has further notes.", "HSE06": 1.94, "DD-r²SCAN": 2.51, "HISS": 2.43, "r²SCAN": 1.47}], "agreement": {"margin": 0.03, "all methods": {"on_each_pair's_order": {"agree": 3, "disagree": 0}}, "DD-r²SCAN against HSE06": {"on_each_member's_sign": {"agree": 3, "disagree": 0}, "on_each_pair's_order": {"agree": 3, "disagree": 0}, "mean_difference": 0.547, "mean_absolute_difference_as_percent_of_the_mean_size": 51.1, "mean_absolute_difference_in_changes_between_members_as_percent_of_their_mean_size": 2.6}, "HISS against HSE06": {"on_each_member's_sign": {"agree": 3, "disagree": 0}, "on_each_pair's_order": {"agree": 3, "disagree": 0}, "mean_difference": 0.457, "mean_absolute_difference_as_percent_of_the_mean_size": 42.7, "mean_absolute_difference_in_changes_between_members_as_percent_of_their_mean_size": 3.8}, "r²SCAN against HSE06": {"on_each_pair's_order": {"agree": 3, "disagree": 0}, "mean_difference": -0.447, "mean_absolute_difference_as_percent_of_the_mean_size": 41.7, "mean_absolute_difference_in_changes_between_members_as_percent_of_their_mean_size": 2.6}}}, {"quantity": "the mean of the two charges' relaxation energies, in eV", "methods_and_checks": ["DFT, in supercells of 120 to 224 sites, with the screened hybrid HSE06, r²SCAN with 1/ε∞ of exact exchange (DD-r²SCAN), the middle-range hybrid HISS and plain r²SCAN. Each has its own band edges and its own curves, along the line between the two charges' minima. A small v is a vacancy. These missed their lab check: 20 in HSE06, mostly in GaN, were too large by 0.17 eV on average (53% of their mean), as an offset and not a factor, though changes within a host were good to 28%."], "members": [{"member": "(+1/0)", "note": "Its own record has further notes."}, {"member": "(0/-1)", "note": "Its own record has further notes.", "HSE06": 0.72, "DD-r²SCAN": 0.84, "HISS": 0.91, "r²SCAN": 0.47}, {"member": "(-1/-2)", "note": "Its own record has further notes.", "HSE06": 0.78, "DD-r²SCAN": 0.85, "HISS": 0.89, "r²SCAN": 0.65}], "agreement": {"margin": 0.03, "all methods": {"on_each_member's_sign": {"disagree": 0}, "on_each_pair's_order": {"agree": 0, "disagree": 0}}, "DD-r²SCAN against HSE06": {"on_each_member's_sign": {"disagree": 0}, "on_each_pair's_order": {"agree": 0, "disagree": 0}, "mean_difference": 0.095, "mean_absolute_difference_as_percent_of_the_mean_size": 12.7, "mean_absolute_difference_in_changes_between_members_as_percent_of_their_mean_size": 83.3}, "HISS against HSE06": {"on_each_member's_sign": {"disagree": 0}, "on_each_pair's_order": {"agree": 0, "disagree": 0}, "mean_absolute_difference_as_percent_of_the_mean_size": 20.0, "mean_absolute_difference_in_changes_between_members_as_percent_of_their_mean_size": 133.3}, "r²SCAN against HSE06": {"on_each_member's_sign": {"disagree": 0}, "on_each_pair's_order": {"disagree": 0}, "mean_difference": -0.19, "mean_absolute_difference_as_percent_of_the_mean_size": 25.3, "mean_absolute_difference_in_changes_between_members_as_percent_of_their_mean_size": 200.0}}}, {"quantity": "the classical barrier to capturing a hole, in eV, where the level is in the gap and the curves give one under 2.5", "methods_and_checks": ["DFT, in supercells of 120 to 224 sites, with the screened hybrid HSE06, r²SCAN with 1/ε∞ of exact exchange (DD-r²SCAN), the middle-range hybrid HISS and plain r²SCAN. Each has its own band edges and its own curves, along the line between the two charges' minima. A small v is a vacancy. These missed their lab check: half of 16 in HSE06 were 0.12 to 2.3 eV where the measured activation energy is under 0.09, so a high one doesn't show that the real capture is slow."], "members": [{"member": "(+1/0)", "note": "Its own record has further notes."}, {"member": "(0/-1)", "note": "Its own record has further notes. HSE06's, DD-r²SCAN's, HISS's and r²SCAN's rest on an extended curve.", "HSE06": 0.02, "HISS": 0.06, "r²SCAN": 0.01}, {"member": "(-1/-2)", "note": "Its own record has further notes. HSE06's, DD-r²SCAN's, HISS's and r²SCAN's rest on an extended curve."}]}]}